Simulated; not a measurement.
{"formula": "K2PdBi2", "space_group": "Cmcm", "property": "Bader charges", "method": {"name": "r²SCAN+rVV10, with Bader's analysis of the density", "program": "our DFT code", "known_error": "In our tests on over 100 crystals, our DFT code's and VASP's mean charges of an element differed by 0.01 e in the median, and by about 0.3 e at most, in perchlorates, where our DFT code's match a calculation with all the electrons."}, "notes": ["A Bader charge is not an oxidation state: in a salt it's usually smaller, and in an alloy it also counts how the atoms share the space.", "Our own script averages the atoms' charges, and gives any maximum of the density on a bond between two like atoms of a non-metal or metalloid to those atoms.", "The values leave out spin–orbit coupling.", "The remaining notes are on the crystal's structure and ground state.", "Without spin–orbit coupling, the gap in r²SCAN+rVV10 of a compound of Pb, Bi or Po can be far wider than the real one, as it is in PbTe and Bi₂Te₃."], "structure": {"cell": {"a": 7.07, "b": 14.648, "c": 6.439}, "sites": [["K", "4c", 0, 0.19, 0.25], ["K", "4c", 0, 0.5989, 0.25], ["Pd", "4a", 0, 0, 0], ["Bi", "8g", 0.2113, 0.8877, 0.25]], "relaxed_in": "r²SCAN+rVV10", "starting_structure": "a calculated one, made by putting other elements into a structure from the Materials Project or the Crystallography Open Database and relaxing it with the learned potential PET-OMat"}, "values": {"mean_charges_e": {"K": 0.75, "Pd": -0.53, "Bi": -0.49}, "mean_basin_volumes_Å3": {"K": 23.5, "Pd": 24.9, "Bi": 47.4}}, "ground_state": {"method": "r²SCAN+rVV10", "program": "our DFT code", "energy_above_hull_meV_per_atom": 0, "magnetic_order": "none"}, "run_times": {"this_property": ["Our DFT code, r²SCAN+rVV10 single point with Bader charges (10 atoms, 120 k-points): 32 s on 4 vCPUs (Intel Xeon)."]}}